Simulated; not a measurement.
{"formula": "AgN3O4", "space_group": "Pbca", "property": "electric field gradients and quadrupole couplings", "method": {"name": "r²SCAN", "program": "dft", "known_error": "In our tests on 74 crystals, 83 quadrupole couplings of various elements lay typically 10% from the measured ones, and within 25% four times in five, though small ones can be far off."}, "notes": ["The gradients are for atoms at rest. Vzz is the tensor's principal value of largest size. A coupling is the size of eQVzz/h, for the isotope's tabulated quadrupole moment Q (Stone, IAEA, INDC(NDS)-0833, 2021). A site's number counts its element's sites in the structure's order.", "The remaining notes are on the crystal's structure and ground state.", "r²SCAN puts Cu's and Ag's filled d levels too high, so such a compound's gap is typically 0.8 to 1.5 eV too narrow, and can close."], "caution": "Some of these results are doubtful; see the notes after them.", "structure": {"cell": {"a": 5.796, "b": 9.844, "c": 13.798}, "sites": [["Ag", "8c", 0.0516, 0.1045, 0.1378], ["N", "8c", 0.0923, 0.6801, 0.8684], ["N", "8c", 0.0826, 0.578, 0.8028], ["N", "8c", 0.1605, 0.6443, 0.9605], ["O", "8c", 0.0772, 0.6176, 0.717], ["O", "8c", 0.068, 0.0435, 0.3243], ["O", "8c", 0.1269, 0.7339, 0.0205], ["O", "8c", 0.2365, 0.0376, 0.9793]], "relaxed_in": "r²SCAN", "starting_structure": "a measured one from the Crystallography Open Database"}, "values": {"sites": {"Ag": {"Vzz_1e21_V_per_m2": -8.31, "asymmetry": 0.97}, "N1": {"Vzz_1e21_V_per_m2": 11.1, "asymmetry": 0.61, "Vzz_axis": "at 33° to its shortest bond (to N)", "isotope": "14N", "quadrupole_coupling_size_MHz": 5.46, "highest_NQR_line_MHz": 4.93}, "N2": {"Vzz_1e21_V_per_m2": -1.26, "asymmetry": 0.31, "Vzz_axis": "at 86° to its shortest bond (to O)", "isotope": "14N", "quadrupole_coupling_size_MHz": 0.623, "highest_NQR_line_MHz": 0.515}, "N3": {"Vzz_1e21_V_per_m2": -1.21, "asymmetry": 0.67, "Vzz_axis": "at 70° to its shortest bond (to O)", "isotope": "14N", "quadrupole_coupling_size_MHz": 0.598, "highest_NQR_line_MHz": 0.549}, "O1": {"Vzz_1e21_V_per_m2": 20.7, "asymmetry": 0.81, "isotope": "17O", "quadrupole_coupling_size_MHz": 12.8, "highest_NQR_line_MHz": 3.5}, "O2": {"Vzz_1e21_V_per_m2": -20.5, "asymmetry": 0.97, "isotope": "17O", "quadrupole_coupling_size_MHz": 12.7, "highest_NQR_line_MHz": 3.37}, "O3": {"Vzz_1e21_V_per_m2": -20.2, "asymmetry": 0.96, "isotope": "17O", "quadrupole_coupling_size_MHz": 12.5, "highest_NQR_line_MHz": 3.33}, "O4": {"Vzz_1e21_V_per_m2": 20.4, "asymmetry": 0.88, "isotope": "17O", "quadrupole_coupling_size_MHz": 12.7, "highest_NQR_line_MHz": 3.41}}}, "ground_state": {"method": "r²SCAN", "program": "dft", "energy_above_hull_meV_per_atom": 257, "magnetic_order": "none"}, "notes_on_the_results": {"notes": ["By Löwdin's projections, N1's p orbital along the axis of Vzz holds 0.91 electrons, and the two across it 1.42 each on average; N2's p orbital along the axis of Vzz holds 1.17 electrons, and the two across it 1.02 each on average; N3's p orbital along the axis of Vzz holds 1.15 electrons, and the two across it 1.02 each on average. These counts move charge from anions to cations, so they compare only between sites with like neighbours, and to about 0.03 electron. In our tests such counts followed large changes of a gradient, but not always those of about 10%.", "Where the asymmetry is near 1, Vzz's sign and axis say little."]}, "run_times": {"this_property": ["r²SCAN single point with electric field gradients (64 atoms, 48 k-points): 29 s on 16 vCPUs (AMD EPYC).", "r²SCAN single point (64 atoms, 48 k-points): 51 s on 16 vCPUs (AMD EPYC).", "Together these used 21 vCPU-minutes."]}}